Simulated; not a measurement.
{"formula": "LaRhZn2", "space_group": "Pmmn", "property": "optical response and colour of a metal", "method": {"name": "r²SCAN", "program": "dft", "known_error": "In our tests on 21 metals, its reflectance near 633 nm missed the measured one by 4 percentage points in the median, but by 19 to 28 in copper, TiN and AuAl₂, and in an earlier test by 38 in VN."}, "notes": ["The spectrum is that of independent particles, without local fields or spin–orbit coupling. The free electrons' damping isn't calculated, but taken as 0.1 eV. The transitions between bands are smeared by 0.1 eV, and their lifetimes, which would smooth peaks and dips, are left out.", "A reflectance is a flat surface's at normal incidence, and the colour is that of its mirror reflection in daylight. They and ε are means over polarisations. The film is free-standing and has that mean ε, and the sunlight is AM1.5G. The sphere is far smaller than the wavelength, and a value for a range is a mean over photon energy.", "r²SCAN misplaces the f levels of La, so the transitions from or to them are unreliable.", "The lowest plasmon is taken as the first energy at which ε₁ rises through zero with an ε₂ under 2, or under 5 if that zero is sharp. The strongest peak of energy loss can lie far higher. Over 8 eV ε₁ often grazes zero, so the plasmon can be many eV wide, and another zero could have counted. Its energy hasn't been tested against measurement."], "caution": "The crystal's structure or ground state is in some doubt; see the notes after the results.", "values": {"unscreened_plasma_energy_of_free_electrons_eV": 3.67, "least_unscreened_plasma_energy_over_polarisations_eV": 2.56, "polarisation_of_plasmon_and_onset": "along b", "lowest_plasmon_eV": 12.98, "interband_onset_eV": null, "reflectance_percent": {"450 nm": 51, "550 nm": 53, "633 nm": 55, "650 nm": 55}, "permittivity_at_633_nm": {"ε1": -2.8, "ε2": 20}, "interband_ε2": {"0.5 eV": 81, "0.75 eV": 59, "1 eV": 40, "1.25 eV": 28, "1.5 eV": 20, "2 eV": 19, "3 eV": 13, "5 eV": 8.0}, "plasmonic_quality_−ε1/ε2_at_633_nm": 0.14, "colour_CIELAB": {"L*": 78, "a*": 1, "b*": 2, "C*": 2}, "sunlight_absorbed_by_an_opaque_piece_percent": 40, "daylight_through_a_10_nm_film_percent": 26, "width_of_hyperbolic_range_eV": 0.0, "absorption_of_a_small_sphere_in_water_um2_per_um3": {"400 to 700 nm": 17, "700 to 1350 nm": 5.6}, "mean_interband_ε2_from_800_to_2500_nm": 43}, "structure": {"origin_choice": 2, "cell": {"a": 4.586, "b": 5.25, "c": 6.435}, "sites": [["La", "2a", 0.25, 0.25, 0.0995], ["Rh", "2b", 0.25, 0.75, 0.2779], ["Zn", "4e", 0.25, 0.0085, 0.621]], "relaxed_in": "r²SCAN", "starting_structure": "a calculated one from the Alexandria database"}, "ground_state": {"method": "r²SCAN", "program": "dft", "energy_above_hull_meV_per_atom": 90, "magnetic_order": "none"}, "notes_on_the_results": {"notes": ["The free electrons' plasma energy is 3.67 eV (3.5 along a, 4.7 along b and 2.6 along c). The plasmon is given for light polarised along b, where the crystal conducts best. With the transitions between bands, the lowest plasmon lies at 12.98 eV, where that polarisation's ε₁ rises through zero and ε₂, with the free electrons' part, is 0.87.", "For light polarised along b, the ε₂ of the transitions between bands is already over 1 at 0.3 eV, the lowest energy that is looked at, so no onset is given. A clear window, in which it stays under 1 just above the plasmon, is looked for only where the plasmon lies under 5 eV.", "At 633 nm, by axis, ε is −1.2 + 11i along a, −3.5 + 23i along b and −3.6 + 24i along c. Depending on the polarisation, it reflects 47% along a, 59% along b and 60% along c, a contrast of 13 points.", "The absorption of a small sphere of it in water has no strong, clear peak between 0.5 and 5 eV, but rises to 64 μm² per μm³ by 5 eV. The sphere's plasmon needs ε₁ near −3.5 and a small ε₂.", "From 2.06 eV to 2.62 eV, ε₁ is negative for one polarisation and positive for another, and that is the widest of several such stretches. But to count as hyperbolic it has to be larger in size than ε₂ in both, and no such range is 0.05 eV wide. Within that stretch it comes nearest at 2.32 eV, where ε is 3.8 + 13i along a, −5.9 + 19i along b and −3.8 + 15i along c.", "The remaining notes are on the crystal's structure and ground state.", "The crystal lies 90 meV per atom above another structure of this formula, one from our own calculations in space group Pnma."]}, "run_times": {"this_property": ["r²SCAN single point with independent-particle optics (8 atoms, 420 k-points, 210-point k-mesh for the optics, 133 bands, k·p interpolation between the k-points): 2.6 min on 4 vCPUs (Intel Xeon)."]}}